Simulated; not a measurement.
{"formula": "Zr3Rh2IrGa3", "space_group": "P-62m", "property": "relaxed structure and formation energy", "method": {"name": "r²SCAN", "program": "dft", "known_error": "On alloys and other crystals with few anions or none in our tests, it missed measured formation enthalpies by 0.05 eV per atom and volumes by 1.5% on average. Its competing phases and elements may have used any of our builds. Put on one zero, their energies agreed within 0.13 meV per atom in nine of ten, but about one magnetic run in fifty ended in another state."}, "notes": ["A learned potential took the relaxation's first steps, and DFT finished it. No distortion of lower symmetry was looked for, except any that an order of spins or orbitals brings, so the crystal may be unstable against one.", "The values with spin–orbit coupling rest on a further run, with no atom moved. All the others leave it out.", "The hull is built from a list of measured and predicted phases of these elements, in the same method. Most of those were relaxed by a learned potential and then loosely by DFT, which in a few left the potential's cell as it was.", "In our tests the cohesive energies of 22 transition metals missed by 0.4 eV per atom on average, and a compound carries its elements' errors in proportion.", "The states at the Fermi level are averaged over about 0.1 eV.", "The formation energy is relative to ω-Zr (lower in r²SCAN than its usual form), fcc Rh, fcc Ir and α-Ga.", "Our list of phases has no other structure of this formula, so none was compared."], "structure": {"cell": {"a": 7.169, "c": 3.442}, "sites": [["Zr", "3f", 0.3962, 0, 0], ["Rh", "2d", "1/3", "2/3", 0.5], ["Ir", "1a", 0, 0, 0], ["Ga", "3g", 0.7315, 0, 0.5]], "relaxed_in": "r²SCAN", "before_relaxation": {"source": "a calculated one from the Open Quantum Materials Database", "space_group": "P-62m", "cell": {"a": 7.264, "c": 3.4}, "sites": [["Zr", "3f", 0.3917, 0, 0], ["Rh", "2d", "1/3", "2/3", 0.5], ["Ir", "1a", 0, 0, 0], ["Ga", "3g", 0.7267, 0, 0.5]]}}, "values": {"formation_energy_eV_per_atom": -0.892, "energy_above_hull_meV_per_atom": 27, "cohesive_energy_eV_per_atom": 5.74, "band_gap_eV": 0.0, "states_at_fermi_level_per_eV_per_atom": 0.53, "unenhanced_sommerfeld_coefficient_mJ_per_K2_per_mol_of_atoms": 1.25, "density_g_per_cm3": 9.55, "volume_Å3_per_atom": 17.03, "magnetic_order": "none", "formation_energy_with_spin_orbit_eV_per_atom": -0.891, "band_gap_with_spin_orbit_eV": 0.0, "states_at_fermi_level_with_spin_orbit_per_eV_per_atom": 0.52, "dimensions_of_bonding": 3, "is_polar": false, "nearest_neighbours_Å": {"Ir–Ga": 2.58, "Rh–Ga": 2.65, "Zr–Rh": 2.79}, "neighbours": {"Zr": "4 Rh at 2.79 Å, 1 Ir at 2.84 Å, 6 Ga (2 at 2.96 and 4 at 3.04 Å) and 2 Zr at 3.44 Å", "Rh": "3 Ga at 2.65 Å and 6 Zr at 2.79 Å", "Ir": "6 Ga at 2.58 Å and 3 Zr at 2.84 Å", "Ga": "2 Ir at 2.58 Å, 2 Rh at 2.65 Å and 6 Zr (2 at 2.96 and 4 at 3.04 Å)"}, "shortest_distances_of_other_pairs_Å": {"Ga–Ga": 3.33, "Rh–Rh": 3.44, "Ir–Ir": 3.44}, "lowest_mixture_of_other_formulas": [{"formula": "ZrRhGa", "space_group": "P-62m", "share_of_atoms": 0.5, "formation_energy_eV_per_atom": -0.9, "structure_is_from": "the Materials Project"}, {"formula": "Zr3RhIr2Ga3", "space_group": "P-62m", "share_of_atoms": 0.5, "formation_energy_eV_per_atom": -0.939, "structure_is_from": "OQMD"}], "energy_above_that_mixture_meV_per_atom": 27}, "notes_on_the_results": {"notes": ["No lower state came from starting with parallel spins."]}, "run_times": {"relaxation_and_ground_state": ["The learned potential PET-MAD, first guess at the structure, which DFT may not use (9 atoms): 17 s on 4 vCPUs (AMD EPYC).", "r²SCAN single point, 5 runs (9 atoms): from 9 s (250 k-points, light settings) to 23 s (250 k-points, spin-polarised, light settings) on 4 vCPUs (AMD EPYC), summing to 81 s.", "r²SCAN relaxation (9 atoms, 297 k-points, 4 steps): 19 s on 4 vCPUs (AMD EPYC).", "r²SCAN relaxation (9 atoms, 686 k-points, 5 steps): 13 s on 16 vCPUs (AMD EPYC).", "r²SCAN single point with band energies (9 atoms, 432 k-points, bands at 140 k-points): 9 s on 16 vCPUs (AMD EPYC).", "r²SCAN single point with density of states (9 atoms, 144 k-points, 1,152-point k-mesh for the density of states): 19 s on 4 vCPUs (AMD EPYC).", "r²SCAN+SOC single point with density of states (9 atoms, 144 k-points, 1,152-point k-mesh for the density of states): 24 s on 16 vCPUs (AMD EPYC).", "Together these used 21 vCPU-minutes."]}}